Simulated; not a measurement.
{"formula": "Zn6P5", "space_group": "R-3c", "property": "optical response and colour of a metal", "method": {"name": "r²SCAN", "program": "dft", "known_error": "In our tests on 21 metals, its reflectance near 633 nm missed the measured one by 4 percentage points in the median, but by 19 to 28 in copper, TiN and AuAl₂, and in an earlier test by 38 in VN."}, "notes": ["The spectrum is that of independent particles, without local fields or spin–orbit coupling. The free electrons' damping isn't calculated, but taken as 0.1 eV. The transitions between bands are smeared by 0.1 eV, and their lifetimes, which would smooth peaks and dips, are left out.", "A reflectance is a flat surface's at normal incidence, and the colour is that of its mirror reflection in daylight. They and ε are means over polarisations. The film is free-standing and has that mean ε, and the sunlight is AM1.5G. The sphere is far smaller than the wavelength, and a value for a range is a mean over photon energy.", "The lowest plasmon is taken as the first energy at which ε₁ rises through zero with an ε₂ under 2, or under 5 if that zero is sharp. The strongest peak of energy loss can lie far higher. Over 8 eV ε₁ often grazes zero, so the plasmon can be many eV wide, and another zero could have counted. Its energy hasn't been tested against measurement."], "structure": {"cell": {"a": 11.032, "c": 10.731}, "sites": [["Zn", "36f", 0.0771, 0.2359, 0.4096], ["P", "12c", 0, 0, 0.1494], ["P", "18e", 0.3454, 0, 0.25]], "relaxed_in": "r²SCAN", "starting_structure": "a guess, made by putting other elements into another crystal's structure, and relaxing or resizing it with learned potentials"}, "values": {"unscreened_plasma_energy_of_free_electrons_eV": 2.68, "least_unscreened_plasma_energy_over_polarisations_eV": 2.08, "polarisation_of_plasmon_and_onset": "along c", "lowest_plasmon_eV": 16.5, "interband_onset_eV": null, "reflectance_percent": {"450 nm": 44, "550 nm": 37, "633 nm": 30, "650 nm": 29}, "permittivity_at_633_nm": {"ε1": 12, "ε2": 1.6}, "interband_ε2": {"0.5 eV": 18, "0.75 eV": 9.2, "1 eV": 5.3, "1.25 eV": 3.2, "1.5 eV": 2.6, "2 eV": 1.5, "3 eV": 14, "5 eV": 13}, "colour_CIELAB": {"L*": 67, "a*": -4, "b*": -10, "C*": 10}, "sunlight_absorbed_by_an_opaque_piece_percent": 63, "daylight_through_a_10_nm_film_percent": 51, "width_of_hyperbolic_range_eV": 0.05, "absorption_of_a_small_sphere_in_water_um2_per_um3": {"400 to 700 nm": 3.8, "700 to 1350 nm": 7.2}, "mean_interband_ε2_from_800_to_2500_nm": 6.7}, "ground_state": {"method": "r²SCAN", "program": "dft", "energy_above_hull_meV_per_atom": 98, "magnetic_order": "none"}, "notes_on_the_results": {"notes": ["The free electrons' plasma energy is 2.68 eV (2.1 across c and 3.6 along c). The plasmon is given for light polarised along c, where the crystal conducts best. That polarisation's ε₁ first rises through zero at 1.33 eV, but with an ε₂ of 3.5 that is too damped to count as a plasmon. With such a loss a zero counts only if its width is under a fifth of its energy, and this one's width is 0.30 eV, which depends on the assumed damping. The lowest zero that is sharp, or has little loss, is the plasmon at 16.50 eV.", "Up to 8 eV, the mean ε₂ of the transitions between bands has a local peak of 25 at 3.9 eV. For light polarised along c, the ε₂ of the transitions between bands is already over 1 at 0.3 eV, the lowest energy that is looked at, so no onset is given. A clear window, in which it stays under 1 just above the plasmon, is looked for only where the plasmon lies under 5 eV.", "At 633 nm, depending on the polarisation, it reflects 32% across c and 25% along c, a contrast of 7 points.", "Between 0.5 and 5 eV, a small sphere of it in water absorbs with its most prominent peak at 1.22 eV, where its cross-section for each volume is 13 μm² per μm³ and ε is −2.9 + 4.1i for the polarisation that absorbs most. By 5 eV that cross-section has risen further, to 42. The sphere's plasmon needs ε₁ near −3.5 and a small ε₂.", "From 1.11 eV to 1.16 eV the crystal is hyperbolic: ε₁ is negative for one polarisation and positive for another, and in both larger in size than ε₂. The loss matters least at 1.13 eV, where ε is 5.2 + 4.6i across c and −5.6 + 4.8i along c. Its lower end is set by the positive ε₁, and just beyond it ε is 4.9 + 4.9i across c. Its upper end is set by the negative ε₁, and just beyond it ε is −4.4 + 4.5i along c.", "The remaining notes are on the crystal's structure and ground state.", "The ground state's Fermi level lies about 0.8 eV below a gap of about 1.3 eV, with 2 holes between them for every 22 atoms."]}, "run_times": {"this_property": ["r²SCAN single point with independent-particle optics (22 atoms, 160 k-points, 209 bands, k·p interpolation between the k-points): 30 s on 16 vCPUs (AMD EPYC)."]}}